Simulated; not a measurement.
{"series": "Crystals in Pm-3m with 1 Lu and 3 X in the primitive cell: Hall coefficients", "what_changes": "the element X, and at times its site or the structure's type", "about": "These values are gathered from the members' own records, and the series may have further members that aren't given here. A pair of members is compared in the methods that have both. The methods disagree on it if two put it in opposite orders, each by more than any stated margin, and it's otherwise too close to tell if one is within that margin. Signs are counted likewise. A percentage is null where the mean size is within the margin. Agreement between methods doesn't show that they're right.", "quantities": [{"quantity": "the mean weak-field Hall coefficient at 295 K, for equal mean free paths, in 1e-10 m³/C", "methods_and_checks": ["Plane-wave PAW DFT, on perfect crystals at zero pressure, some of which may really be disordered, or stable only at another pressure or temperature. The main method is r²SCAN. Every method takes the main one's 0 K lattice. The transport is semiclassical, and the scattering isn't calculated: all states are assumed to have equal paths. The mean is a third of the Hall tensor's trace, and is negative for electrons. Our Hall coefficients missed their lab check, which was fixed beforehand for equal paths. In 15 nonmagnetic compounds at room temperature, two of them silicides and none an aluminide, the main method's differed from the measured ones by a median 59%, with one sign wrong, and 5 of 14 elements' signs were wrong too. For equal times the compounds' differed by 57%, with no sign wrong. With the phonons' own scattering they differed by 39%, with no sign wrong, in the 14 that gave a value. Most of the measurements are of films or were read off figures, and three doubtful ones were left out. Other studies of three of our worst misses, which we looked for only afterwards, differ from those used by up to tenfold and lie nearer to ours, so these figures may overstate our errors up to twofold."], "members": [{"member": "Al3Lu (Pm-3m)", "r²SCAN": -0.884, "PBEsol": -1.38, "LAK": -0.579, "HSE06": -1.19, "r²SCAN with spin–orbit coupling": -0.68}, {"member": "LuGa3 (Pm-3m)", "r²SCAN": -0.288, "PBEsol": 0.189, "LAK": -0.726, "HSE06": -0.361, "r²SCAN with spin–orbit coupling": -0.244}, {"member": "LuPd3 (Pm-3m)", "r²SCAN": 2.99, "PBEsol": 2.91, "LAK": 1.67, "HSE06": 1.39, "r²SCAN with spin–orbit coupling": 2.83}, {"member": "LuPt3 (Pm-3m)", "note": "In HSE06 the program warned of a possible lower state, with a gap or unpaired spins, though true metals can get that warning too. None was searched for.", "r²SCAN": 3.28, "PBEsol": 3.23, "LAK": 3.27, "HSE06": 3.13, "r²SCAN with spin–orbit coupling": 2.74}, {"member": "LuTl3 (Pm-3m)", "note": "In r²SCAN its bands' parts of the mean Hall coefficient for equal paths nearly cancel, so unequal scattering could change even its sign.", "r²SCAN": -0.171, "PBEsol": -0.102, "LAK": -0.123, "HSE06": -0.275, "r²SCAN with spin–orbit coupling": -0.108}, {"member": "LuPb3 (Pm-3m)", "r²SCAN": 2.43, "PBEsol": 3.06, "LAK": 2.31, "HSE06": 2.5, "r²SCAN with spin–orbit coupling": 9.14}], "agreement": {"margin": 0.05, "all methods": {"on_each_member's_sign": {"agree": 5, "disagree": 1}, "on_each_pair's_order": {"agree": 10, "disagree": 5}}, "PBEsol against r²SCAN": {"on_each_member's_sign": {"agree": 5, "disagree": 1}, "on_each_pair's_order": {"agree": 13, "disagree": 2}, "mean_difference": 0.0917, "mean_absolute_difference_as_percent_of_the_mean_size": 17.9, "mean_absolute_difference_in_changes_between_members_as_percent_of_their_mean_size": 22.3}, "LAK against r²SCAN": {"on_each_member's_sign": {"agree": 6, "disagree": 0}, "on_each_pair's_order": {"agree": 13, "disagree": 2}, "mean_difference": -0.256, "mean_absolute_difference_as_percent_of_the_mean_size": 22.3, "mean_absolute_difference_in_changes_between_members_as_percent_of_their_mean_size": 29.1}, "HSE06 against r²SCAN": {"on_each_member's_sign": {"agree": 6, "disagree": 0}, "on_each_pair's_order": {"agree": 14, "disagree": 1}, "mean_difference": -0.361, "mean_absolute_difference_as_percent_of_the_mean_size": 22.9, "mean_absolute_difference_in_changes_between_members_as_percent_of_their_mean_size": 27.3}, "r²SCAN with spin–orbit coupling against r²SCAN": {"on_each_member's_sign": {"agree": 6, "disagree": 0}, "on_each_pair's_order": {"agree": 12, "disagree": 3}, "mean_difference": 1.05, "mean_absolute_difference_as_percent_of_the_mean_size": 76.9, "mean_absolute_difference_in_changes_between_members_as_percent_of_their_mean_size": 112.3}}}, {"quantity": "the mean weak-field Hall coefficient at 295 K, for equal relaxation times, in 1e-10 m³/C", "methods_and_checks": ["Plane-wave PAW DFT, on perfect crystals at zero pressure, some of which may really be disordered, or stable only at another pressure or temperature. The main method is r²SCAN. Every method takes the main one's 0 K lattice. The transport is semiclassical, and the scattering isn't calculated: all states are assumed to have equal times. The mean is a third of the Hall tensor's trace, and is negative for electrons. Our Hall coefficients missed their lab check, which was fixed beforehand for equal paths. In 15 nonmagnetic compounds at room temperature, two of them silicides and none an aluminide, the main method's differed from the measured ones by a median 59%, with one sign wrong, and 5 of 14 elements' signs were wrong too. For equal times the compounds' differed by 57%, with no sign wrong. With the phonons' own scattering they differed by 39%, with no sign wrong, in the 14 that gave a value. Most of the measurements are of films or were read off figures, and three doubtful ones were left out. Other studies of three of our worst misses, which we looked for only afterwards, differ from those used by up to tenfold and lie nearer to ours, so these figures may overstate our errors up to twofold."], "members": [{"member": "Al3Lu (Pm-3m)", "r²SCAN": -2.56, "PBEsol": -2.67, "LAK": -2.57, "HSE06": -2.56, "r²SCAN with spin–orbit coupling": -2.61}, {"member": "LuGa3 (Pm-3m)", "r²SCAN": -2.47, "PBEsol": -2.3, "LAK": -2.65, "HSE06": -2.49, "r²SCAN with spin–orbit coupling": -2.5}, {"member": "LuPd3 (Pm-3m)", "r²SCAN": 1.15, "PBEsol": 1.42, "LAK": 1.13, "HSE06": 0.893, "r²SCAN with spin–orbit coupling": 1.32}, {"member": "LuPt3 (Pm-3m)", "note": "In HSE06 the program warned of a possible lower state, with a gap or unpaired spins, though true metals can get that warning too. None was searched for.", "r²SCAN": 2.4, "PBEsol": 2.54, "LAK": 2.4, "HSE06": 2.48, "r²SCAN with spin–orbit coupling": 2.37}, {"member": "LuTl3 (Pm-3m)", "note": "In r²SCAN its bands' parts of the mean Hall coefficient for equal paths nearly cancel, so unequal scattering could change even its sign.", "r²SCAN": -2.41, "PBEsol": -2.47, "LAK": -2.28, "HSE06": -2.33, "r²SCAN with spin–orbit coupling": -3.4}, {"member": "LuPb3 (Pm-3m)", "r²SCAN": 0.992, "PBEsol": 1.25, "LAK": 0.931, "HSE06": 1.06, "r²SCAN with spin–orbit coupling": 4.78}], "agreement": {"margin": 0.05, "all methods": {"on_each_member's_sign": {"agree": 6, "disagree": 0}, "on_each_pair's_order": {"agree": 10, "disagree": 5}}, "PBEsol against r²SCAN": {"on_each_member's_sign": {"agree": 6, "disagree": 0}, "on_each_pair's_order": {"agree": 14, "disagree": 1}, "mean_difference": 0.111, "mean_absolute_difference_as_percent_of_the_mean_size": 8.4, "mean_absolute_difference_in_changes_between_members_as_percent_of_their_mean_size": 7.4}, "LAK against r²SCAN": {"on_each_member's_sign": {"agree": 6, "disagree": 0}, "on_each_pair's_order": {"agree": 14, "disagree": 1}, "mean_difference": -0.0235, "mean_absolute_difference_as_percent_of_the_mean_size": 3.3, "mean_absolute_difference_in_changes_between_members_as_percent_of_their_mean_size": 4.5}, "HSE06 against r²SCAN": {"on_each_member's_sign": {"agree": 6, "disagree": 0}, "on_each_pair's_order": {"agree": 14, "disagree": 1}, "mean_difference": -0.00817, "mean_absolute_difference_as_percent_of_the_mean_size": 4.2, "mean_absolute_difference_in_changes_between_members_as_percent_of_their_mean_size": 5.3}, "r²SCAN with spin–orbit coupling against r²SCAN": {"on_each_member's_sign": {"agree": 6, "disagree": 0}, "on_each_pair's_order": {"agree": 11, "disagree": 4}, "mean_difference": 0.476, "mean_absolute_difference_as_percent_of_the_mean_size": 42.2, "mean_absolute_difference_in_changes_between_members_as_percent_of_their_mean_size": 62.8}}}, {"quantity": "the mean weak-field Hall coefficient at 295 K, for the phonons' own scattering, in 1e-10 m³/C", "methods_and_checks": ["Plane-wave PAW DFT, on perfect crystals at zero pressure, some of which may really be disordered, or stable only at another pressure or temperature. The main method is r²SCAN. The linearised Boltzmann equation was solved at 295 K, at each functional's own 0 K lattice and without spin–orbit coupling, with harmonic phonons and their couplings from density-functional perturbation theory. It leaves out thermal expansion, anharmonicity, defects and all other scattering. The mean is a third of the Hall tensor's trace, and is negative for electrons. Our Hall coefficients missed their lab check, which was fixed beforehand for equal paths. In 15 nonmagnetic compounds at room temperature, two of them silicides and none an aluminide, the main method's differed from the measured ones by a median 59%, with one sign wrong, and 5 of 14 elements' signs were wrong too. For equal times the compounds' differed by 57%, with no sign wrong. With the phonons' own scattering they differed by 39%, with no sign wrong, in the 14 that gave a value. Most of the measurements are of films or were read off figures, and three doubtful ones were left out. Other studies of three of our worst misses, which we looked for only afterwards, differ from those used by up to tenfold and lie nearer to ours, so these figures may overstate our errors up to twofold."], "members": [{"member": "Al3Lu (Pm-3m)", "r²SCAN": -2.06, "PBEsol": -2.24, "RPBE": -2.61}, {"member": "LuGa3 (Pm-3m)", "r²SCAN": -2.38, "PBEsol": -2.19, "RPBE": -2.05}, {"member": "LuPd3 (Pm-3m)", "r²SCAN": 0.81, "PBEsol": 0.708, "RPBE": 0.954}, {"member": "LuPt3 (Pm-3m)", "note": "In HSE06 the program warned of a possible lower state, with a gap or unpaired spins, though true metals can get that warning too. None was searched for.", "r²SCAN": 2.65, "PBEsol": 2.78, "RPBE": 2.75}, {"member": "LuTl3 (Pm-3m)", "r²SCAN": -2.31, "PBEsol": -2.41, "RPBE": -1.58}, {"member": "LuPb3 (Pm-3m)", "note": "In r²SCAN the program warned that its phonons hadn't converged with their meshes.", "r²SCAN": 0.687, "PBEsol": 1.11, "RPBE": 1.22}], "agreement": {"margin": 0.05, "all methods": {"on_each_member's_sign": {"agree": 6, "disagree": 0}, "on_each_pair's_order": {"agree": 11, "disagree": 4}}, "PBEsol against r²SCAN": {"on_each_member's_sign": {"agree": 6, "disagree": 0}, "on_each_pair's_order": {"agree": 12, "disagree": 2, "too_close_to_tell": 1}, "mean_difference": 0.0602, "mean_absolute_difference_as_percent_of_the_mean_size": 10.3, "mean_absolute_difference_in_changes_between_members_as_percent_of_their_mean_size": 11.1}, "RPBE against r²SCAN": {"on_each_member's_sign": {"agree": 6, "disagree": 0}, "on_each_pair's_order": {"agree": 12, "disagree": 3}, "mean_difference": 0.215, "mean_absolute_difference_as_percent_of_the_mean_size": 21.9, "mean_absolute_difference_in_changes_between_members_as_percent_of_their_mean_size": 21.2}}}, {"quantity": "the transverse magnetoresistance at 295 K, in 10 T and for a path of 10 nm, in %", "methods_and_checks": ["Plane-wave PAW DFT, on perfect crystals at zero pressure, some of which may really be disordered, or stable only at another pressure or temperature. The main method is r²SCAN. Every method takes the main one's 0 K lattice. The transport is semiclassical, and the scattering isn't calculated: all states are assumed to have equal paths. It's a mean over three axes at right angles, and has no lab check."], "members": [{"member": "Al3Lu (Pm-3m)", "r²SCAN": 0.74, "PBEsol": 1.3, "LAK": 0.58, "HSE06": 0.82, "r²SCAN with spin–orbit coupling": 0.71}, {"member": "LuGa3 (Pm-3m)", "r²SCAN": 1.5, "PBEsol": 1.7, "LAK": 1.5, "HSE06": 1.5, "r²SCAN with spin–orbit coupling": 1.5}, {"member": "LuPd3 (Pm-3m)", "r²SCAN": 0.85, "PBEsol": 0.98, "LAK": 0.28, "HSE06": 0.21, "r²SCAN with spin–orbit coupling": 0.65}, {"member": "LuPt3 (Pm-3m)", "note": "In HSE06 the program warned of a possible lower state, with a gap or unpaired spins, though true metals can get that warning too. None was searched for.", "r²SCAN": 0.88, "PBEsol": 0.88, "LAK": 0.88, "HSE06": 0.85, "r²SCAN with spin–orbit coupling": 0.63}, {"member": "LuTl3 (Pm-3m)", "r²SCAN": 3.1, "PBEsol": 3.1, "LAK": 3.2, "HSE06": 3.1, "r²SCAN with spin–orbit coupling": 2.3}, {"member": "LuPb3 (Pm-3m)", "r²SCAN": 2.9, "PBEsol": 3.0, "LAK": 2.8, "HSE06": 2.9, "r²SCAN with spin–orbit coupling": 1.7}], "agreement": {"margin": 0.01, "all methods": {"on_each_member's_sign": {"agree": 6, "disagree": 0}, "on_each_pair's_order": {"agree": 12, "disagree": 3}}, "PBEsol against r²SCAN": {"on_each_member's_sign": {"agree": 6, "disagree": 0}, "on_each_pair's_order": {"agree": 12, "disagree": 3}, "mean_difference": 0.165, "mean_absolute_difference_as_percent_of_the_mean_size": 9.9, "mean_absolute_difference_in_changes_between_members_as_percent_of_their_mean_size": 18.5}, "LAK against r²SCAN": {"on_each_member's_sign": {"agree": 6, "disagree": 0}, "on_each_pair's_order": {"agree": 14, "disagree": 1}, "mean_difference": -0.122, "mean_absolute_difference_as_percent_of_the_mean_size": 9.3, "mean_absolute_difference_in_changes_between_members_as_percent_of_their_mean_size": 21.2}, "HSE06 against r²SCAN": {"on_each_member's_sign": {"agree": 6, "disagree": 0}, "on_each_pair's_order": {"agree": 14, "disagree": 1}, "mean_difference": -0.0983, "mean_absolute_difference_as_percent_of_the_mean_size": 7.5, "mean_absolute_difference_in_changes_between_members_as_percent_of_their_mean_size": 19.9}, "r²SCAN with spin–orbit coupling against r²SCAN": {"on_each_member's_sign": {"agree": 6, "disagree": 0}, "on_each_pair's_order": {"agree": 12, "disagree": 3}, "mean_difference": -0.413, "mean_absolute_difference_as_percent_of_the_mean_size": 24.9, "mean_absolute_difference_in_changes_between_members_as_percent_of_their_mean_size": 45.0}}}]}